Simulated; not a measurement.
{"formula": "ZnGaAlO4", "space_group": "Imma", "property": "band gap", "method": {"name": "HSE06, without phonons or spin–orbit coupling, but for the values that name the coupling", "program": "dft"}, "notes": ["HSE06's band edges were sought on its k-mesh, at points where the ground state's bands lie at or near their edges, and where its own levels pointed to a narrower gap. So a place that symmetry doesn't fix is usually taken from those bands, and is only rough.", "Coordinates of k are in the reciprocal axes of the conventional cell."], "structure": {"cell": {"a": 5.76, "b": 5.835, "c": 8.22}, "sites": [["Zn", "4e", 0, 0.25, 0.6266], ["Ga", "4a", 0, 0, 0], ["Al", "4c", 0.25, 0.25, 0.25], ["O", "8h", 0, 0.0309, 0.2414], ["O", "8i", 0.2298, 0.25, 0.0176]], "relaxed_in": "r²SCAN", "starting_structure": "a calculated one from the Alexandria database"}, "values": {"band_gap_eV": 5.11, "gap_type": "indirect", "valence_top_at": "near k = (0.5, 0, 0)", "conduction_bottom_at": "Γ", "least_direct_gap_eV": 5.19, "least_direct_gap_at": "Γ", "band_gap_with_spin_orbit_eV": 5.1}, "ground_state": {"method": "r²SCAN", "program": "dft", "energy_above_hull_meV_per_atom": 7, "band_gap_eV": 3.93, "magnetic_order": "none"}, "notes_on_the_results": {"notes": ["The gap with spin–orbit coupling is HSE06's, less the 0.01 eV that the coupling takes from the gap in r²SCAN on this structure."], "on_the_method": {"known_error": "In our tests on crystals other than halides to which it gave 4 to 6 eV, HSE06 missed 14 measured band gaps by 0.4 eV on average, nearly always too narrow, and 28 edges of absorption by as much, either way."}}, "run_times": {"this_property": ["HSE06 single point with band energies (14 atoms, 48 k-points, bands at 2 k-points): 20 s on 16 vCPUs (AMD EPYC).", "r²SCAN+SOC single point with band energies (14 atoms, 4×4×4 k-mesh, with a search for the band edges): 45 s on 16 vCPUs (AMD EPYC).", "Together these used 17 vCPU-minutes.", "Of these, the runs added for a study of the band edges with spin–orbit coupling used 12 vCPU-minutes."]}}